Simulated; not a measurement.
{"formula": "V6GaAl", "space_group": "Pm-3", "property": "magnetocrystalline anisotropy and orbital moments", "method": {"name": "r²SCAN with spin–orbit coupling, in the projected form, by second variation, summed by tetrahedra, without the spins' canting", "program": "dft", "known_error": "On 20 ferromagnetic metals in our tests, given their measured structures and orders, it had the measured easy direction for 16 and the anisotropy constant within a factor of two for 10, but another order can reverse its sign. r²SCAN has no unique form for spins that can tilt. On 60 random magnets with small cells, in the DFT code but with smearing, older PAW data and coarser k-meshes, the spin–orbit part in its multicollinear form, which we trust less, differed from the projected form's by a median of 21%, and had the other sign for 6."}, "notes": ["The anisotropy is for 0 K, and includes the dipolar energy. We haven't tested the orbital moments against measurements.", "The remaining notes are on the crystal's structure and ground state.", "r²SCAN can give a metal moments that are too large, or that the real one lacks, and can choose the wrong order."], "caution": "The crystal's structure or ground state is in some doubt; see the notes after the results.", "values": {"anisotropy_constant_MJ_per_m3": -0.13, "anisotropy_energy_meV_per_magnetic_atom": -0.015, "easy_plane_at_right_angles_to": "[111]", "direction_is_clear_of_the_k_point_error": true, "orbital_moments_μB": {"spins along [111]": {"V": -0.018}, "spins along [2 −1 −1]": {"V": -0.02}}}, "structure": {"cell": {"a": 4.827}, "sites": [["V", "6f", 0.2502, 0, 0.5], ["Ga", "1a", 0, 0, 0], ["Al", "1b", 0.5, 0.5, 0.5]], "relaxed_in": "r²SCAN", "starting_structure": "a calculated one from the Materials Project"}, "ground_state": {"method": "r²SCAN", "program": "dft", "energy_above_hull_meV_per_atom": 62, "magnetic_order": "antiferromagnetic"}, "notes_on_the_results": {"notes": ["In the calculated order, spins are opposed in all of the V–V pairs at 2.41 Å and in half at 2.96 Å. The real crystal's pattern can be another.", "Spin–orbit coupling is added to the collinear state by second variation. In r²SCAN the spin moments within atomic spheres are V ±1.18 μB.", "The spins lie in the plane at right angles to [111]. Along [111] they cost 0.0147 meV per magnetic atom more, so K = −0.125 MJ/m³, to within about 0.048 from the k-points and how they are summed. The order has less symmetry than the crystal, and these directions are for one of its domains.", "In meV per magnetic atom, the energy along [2 −1 −1] less that along [111] is made of −0.0236 from spin–orbit coupling in second variation with smearing, +0.0018 from removing the smearing and +0.0072 from the dipolar fields between the atoms (without a sample's shape). Half the change in each element's spin–orbit energy is V −0.0215, Ga −0.0017, Al −0.0004. That splits what two elements cause together equally between them, and would add up to the first part if second order were exact.", "Orbital moments are means over a site's atoms, projected on orthogonalised (Löwdin) atomic orbitals, in second variation, and positive where parallel to the atom's spin.", "The dipolar part is summed over the spin density of the run without spin–orbit coupling. It leaves out each atom's field on itself, taking an atom to be all the points that lie nearest to it. With touching spheres as the atoms, it would be +0.0076 meV per magnetic atom, in place of +0.0072.", "In its projected form, r²SCAN sees the spin density only along the direction that is being tested, so a tilt of the spins away from that direction has no exchange field. Symmetry lets the spins cant when they lie along some of these directions. The projected form leaves out the energy of that canting, which can exceed the whole anisotropy, and reverse its sign.", "The finest k-mesh has 3,456 points. The directions' energies are summed on it by tetrahedra, which have no smearing but converge more slowly with the k-mesh. The density, the spin and orbital moments and the elements' shares have a Gaussian smearing of 0.1 eV. The PAW data and the cutoff, of 429 eV, are the defaults of the DFT code.", "The remaining notes are on the crystal's structure and ground state.", "In its magnetic order, a distortion strains the crystal by up to 0.9% and shifts atoms by up to 0.06 Å, which is averaged out in the structure that is given."]}, "run_times": {"this_property": ["r²SCAN single point (8 atoms, 432 k-points, spin-polarised): 32 s on 4 vCPUs (Intel Xeon).", "NumPy and SciPy, dipolar sum over the spin density: 4 s on 4 vCPUs (Intel Xeon).", "r²SCAN single point with force-theorem magnetic anisotropy, continued from the converged state (8 atoms, 432 k-points, 3,456-point k-mesh for the non-self-consistent bands, spin-polarised): 5.4 min on 4 vCPUs (Intel Xeon).", "Together these used 24 vCPU-minutes."]}}